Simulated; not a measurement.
{"formula": "AlTe", "space_group": "P6_3/mmc", "property": "Seebeck coefficient against doping and temperature", "of": {"carriers": "holes"}, "method": {"name": "Boltzmann equation at a constant relaxation time, on HSE06's bands with spin–orbit coupling, as our own script fitted them to its levels and r²SCAN's", "program": "The DFT code and BoltzTraP2 26.3.1", "known_error": "In our only tests with gaps over 1 eV in r²SCAN, on three oxides and TiCoSb, whose gaps reach 2.2 eV, it fell short of all 14 measured coefficients, typically by a third. Our checks add no k-points between the lines that a note describes, so a value can occasionally be off by several times what they show, above all where many bands cross near an edge, as in a supercell."}, "notes": ["Each mass is that of one parabolic band with as many holes and the same conductivity or Seebeck coefficient.", "The values without an axis are for grains of all orientations side by side.", "While one sign of carrier conducts, the coefficient depends on how the relaxation time changes with energy, and not on its length. The second set of values has scattering in proportion to the density of states, which in doped crystals missed measurements by more, nearly always falling short, and sometimes had the wrong sign.", "The highest power factor is sought among the dopings of 10¹⁷ to 10²¹ per cm³ that give the coefficient the carriers' own sign, and leave the Fermi level within 0.5 eV of the gap.", "Doping only moves the Fermi level in the static crystal's bands, which is crude at 10²¹ per cm³. Phonon drag and polarons are left out, and whether the crystal can be so doped or so heated isn't calculated.", "The remaining notes are on the crystal's structure and ground state.", "Without spin–orbit coupling, a narrow gap in r²SCAN+rVV10 of a compound of Sb, Te, Hg or Tl can be too wide as well as too narrow."], "caution": "Some of these results are doubtful; see the notes after them.", "values": {"net_doping_per_cm3": [1e+18, 1e+19, 1e+20, 1e+21], "seebeck_coefficient_microvolt_per_K": {"300 K": [412, 221, 77, null], "600 K": [507, 311, 136, null], "900 K": [562, 366, 181, null]}, "seebeck_coefficient_with_scattering_by_density_of_states_microvolt_per_K": {"300 K": [359, 172, 46, null], "600 K": [451, 257, 92, null], "900 K": [506, 310, 131, null]}, "seebeck_coefficient_by_axis_microvolt_per_K": {"a": {"300 K": [415, 225, 83, null], "600 K": [517, 322, 149, null], "900 K": [577, 382, 198, null]}, "c": {"300 K": [410, 220, 76, null], "600 K": [504, 308, 132, null], "900 K": [557, 360, 174, null]}}, "conductivity_over_relaxation_time_1e18_per_ohm_m_s": {"300 K": [0.075, 0.73, 6.5, null], "600 K": [0.068, 0.67, 6.2, null], "900 K": [0.062, 0.62, 5.9, null]}, "conductivity_over_relaxation_time_by_axis_1e18_per_ohm_m_s": {"a": {"300 K": [0.026, 0.26, 2.4, null], "600 K": [0.025, 0.25, 2.4, null], "900 K": [0.025, 0.25, 2.4, null]}, "c": {"300 K": [0.17, 1.7, 15, null], "600 K": [0.15, 1.5, 14, null], "900 K": [0.14, 1.4, 13, null]}}, "undoped_seebeck_coefficient_microvolt_per_K": {"900 K": -48}, "undoped_seebeck_coefficient_with_scattering_by_density_of_states_microvolt_per_K": {"900 K": 522}, "undoped_seebeck_coefficient_by_axis_microvolt_per_K": {"a": {"900 K": -528}, "c": {"900 K": 458}}, "undoped_conductivity_over_relaxation_time_1e18_per_ohm_m_s": {"900 K": 0.0022}, "undoped_conductivity_over_relaxation_time_by_axis_1e18_per_ohm_m_s": {"a": {"900 K": 0.0017}, "c": {"900 K": 0.0031}}, "undoped_carriers_of_each_sign_per_cm3": {"900 K": 1.7e+16}, "fermi_level_below_the_valence_band_top_eV": {"300 K": [-0.06, 0.01, 0.13, null], "600 K": [-0.18, -0.05, 0.11, null], "900 K": [-0.32, -0.13, 0.08, null]}, "conductivity_mass_in_electron_masses": {"300 K": [0.38, 0.38, 0.44, null], "600 K": [0.42, 0.42, 0.45, null], "900 K": [0.45, 0.45, 0.48, null]}, "seebeck_mass_in_electron_masses": {"300 K": [0.53, 0.53, 0.58, null], "600 K": [0.55, 0.56, 0.58, null], "900 K": [0.57, 0.57, 0.58, null]}, "highest_power_factor_over_relaxation_time_1e10_W_per_m_K2_s": {"300 K": null, "600 K": 12, "900 K": 20}, "doping_at_that_power_factor_per_cm3": {"300 K": null, "600 K": 1e+20, "900 K": 2e+20}, "seebeck_coefficient_at_that_power_factor_microvolt_per_K": {"300 K": null, "600 K": 139, "900 K": 143}, "gap_of_these_bands_eV": 1.38}, "structure": {"cell": {"a": 4.08, "c": 17.404}, "sites": [["Al", "4f", "1/3", "2/3", 0.1764], ["Te", "4f", "1/3", "2/3", 0.6035]], "relaxed_in": "r²SCAN+rVV10", "starting_structure": "a calculated one, made by putting other elements into a structure from the Materials Project or the Crystallography Open Database and relaxing it with the learned potential PET-OMat"}, "ground_state": {"method": "r²SCAN+rVV10", "program": "dft", "energy_above_hull_meV_per_atom": 2, "magnetic_order": "none"}, "notes_on_the_results": {"notes": ["The bands are r²SCAN's, corrected by a fit to HSE06's own levels at 39 k-points. Near the edges the fit misses a point that is left out of it by about 1 meV, on average.", "The bands have a gap of 1.38 eV, against a gap of 1.05 eV in r²SCAN with spin–orbit coupling.", "The sums count the calculated bands' states within 1.2 eV of the band edges, with BoltzTraP2's limit on the Fermi function's argument (fd._FD_XMAX) set to 60. For the second set, our script finds the mean squared velocity at each energy in bins of 0.005 meV, on up to eight randomly shifted k-meshes.", "BoltzTraP2 interpolated the bands from 226 k-points that symmetry leaves distinct, and misses further points near the edges by about 1 meV. The crystal's lattice planes lie up to 17.4 Å apart, so each k-point near a band edge was put on a line of 12 across the zone, at right angles to those planes. As a check, the sums were repeated with lines of half as many, and with a Fourier series that is smoother from one line to the next, each time with other random shifts. That changes the given tables of Seebeck coefficients and conductivities by 4% or less, with a coefficient's size taken as at least 86 μV/K and at most 500. Any that it changes by over 5%, or doesn't give, is null, as is an axis's coefficient wherever its conductivity is. So is any mass or power factor that rests on one, or itself changes by over 10%, or whose best doping isn't settled.", "The undoped values hang on the gap, and the coefficient above all on the assumption that electrons and holes have the same relaxation time. At 900 K the two sets disagree even in its sign, so the bands alone don't settle it. At 900 K they hold only for a perfect crystal, since a real one's defects can outnumber so few carriers. At 300 and 600 K so few carriers cross the gap that they aren't given.", "A null Seebeck coefficient at one doping is where the Fermi level would lie over 0.5 eV beyond the gap, which wasn't calculated."]}, "run_times": {"this_property": ["r²SCAN single point, 2 runs (8 atoms): 7 s (72 k-points) and 9 s (243 k-points) on 4 vCPUs (AMD EPYC).", "r²SCAN single point with band energies, 3 runs (8 atoms, 72 k-points): from 7 s (bands at 8 k-points) to 11 s (bands at 47 k-points) on 4 vCPUs (AMD EPYC), summing to 26 s.", "r²SCAN+SOC single point with band energies, 4 runs (8 atoms, 72 k-points): from 8 s (bands at 13 k-points) to 25 s (bands at 81 k-points) on 16 vCPUs (AMD EPYC), summing to 50 s.", "r²SCAN+SOC single point with band energies, 2 runs (8 atoms, 72 k-points): 14 s (bands at 5 k-points) and 15 s (bands at 7 k-points) on 4 vCPUs (AMD EPYC).", "Gaussian-process model of a hybrid's correction to the bands, 3 runs: 1 s each on 4 vCPUs (AMD EPYC), summing to 3 s.", "HSE06+SOC single point with band energies, 2 runs (8 atoms, 25 k-points, light settings): 99 s (bands at 15 k-points) and 1.7 min (bands at 19 k-points) on 16 vCPUs (AMD EPYC).", "r²SCAN+SOC single point with band energies (8 atoms, 72 k-points, bands at 130 k-points): 15 s on 16 vCPUs (Intel Xeon).", "BoltzTraP2, band interpolation and Boltzmann transport, 3 runs (8 atoms, 10 bands): from 12 s (226 irreducible k-points) to 16 s (169 irreducible k-points) on 4 vCPUs (AMD EPYC), summing to 42 s.", "Together these used 78 vCPU-minutes."]}}